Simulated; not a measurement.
{"formula": "CaCu2Si2", "space_group": "P4/nmm", "property": "electric field gradients and quadrupole couplings", "method": {"name": "r²SCAN", "program": "dft", "known_error": "In our tests on 74 crystals, 83 quadrupole couplings of various elements lay typically 10% from the measured ones, and within 25% four times in five, though small ones can be far off."}, "caution": "Some of these results are doubtful; see the notes after them.", "values": {"sites": null}, "structure": {"origin_choice": 2, "cell": {"a": 3.99, "c": 10.027}, "sites": [["Ca", "2c", 0.25, 0.25, 0.2467], ["Cu", "2a", 0.75, 0.25, 0], ["Cu", "2c", 0.25, 0.25, 0.633], ["Si", "2b", 0.75, 0.25, 0.5], ["Si", "2c", 0.25, 0.25, 0.8702]], "relaxed_in": "r²SCAN", "starting_structure": "a calculated one from the Alexandria database"}, "ground_state": {"method": "r²SCAN", "program": "dft", "energy_above_hull_meV_per_atom": 61, "magnetic_order": "none"}, "notes_on_the_results": {"notes": ["The gradients are for atoms at rest. Vzz is the tensor's principal value of largest size, in 10²¹ V/m², and η its asymmetry. C_Q is the size of eQVzz/h, for ⁶³Cu, which has spin 3/2 and Q = −220 mb (Stone, IAEA, INDC(NDS)-0833, 2021). A site's number counts its element's sites in the structure's order. None is given as a value, since a gradient at Cu didn't settle.", "The gradient at Cu1 didn't settle, since its Vzz of about −0.23 changes by 0.09 on a coarser mesh of k-points.", "At Cu2, Vzz = −1.67 along c (towards a neighbouring Si) and η = 0, so ⁶³Cu has C_Q = 8.86 MHz and its NQR line at 4.43 MHz. A coarser mesh of k-points changes it by 8%.", "By Löwdin's projections, Cu2's d orbitals hold 9.66 electrons, and dxy + dx²−y² − (dxz + dyz)/2 − dz² is −0.01, with z along the axis of Vzz. These counts move charge from anions to cations, so they compare only between sites with like neighbours, and to about 0.03 electron. A positive imbalance makes Vzz more positive, but uneven p orbitals, which aren't counted, often outweigh it.", "Vzz at other sites: Ca +1.22, Si1 −4.15, Si2 +0.13.", "At another element's site that isn't called unsure, a coarser mesh of k-points may change the gradient by up to a quarter, or by 0.04 × 10²¹ V/m² where it is small.", "The remaining notes are on the crystal's structure and ground state.", "The crystal lies 61 meV per atom above another structure of this formula, a measured one (COD 7222657) in space group I4/mmm."]}, "run_times": {"this_property": ["r²SCAN single point with electric field gradients (10 atoms, 2,560 k-points): 8 s on 16 vCPUs (AMD EPYC).", "r²SCAN single point with electric field gradients (10 atoms, 1,152 k-points): 47 s on 4 vCPUs (Intel Xeon).", "r²SCAN single point (10 atoms, 576 k-points): 37 s on 4 vCPUs (Intel Xeon).", "Together these used 7.7 vCPU-minutes."]}}